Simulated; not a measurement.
{"series": "Ni(CH3N(CH2)CH2CH2N(CH3)CH3)* → Ni* + CH3N(CH2)CH2CH2N(CH3)CH3*, on the clean faces of conductors", "what_changes": "the face", "about": "These values are gathered from the members' own records, and the series may have further members that aren't given here. A pair of members is compared in the methods that have both. The methods disagree on it if two put it in opposite orders, each by more than any stated margin, and it's otherwise too close to tell if one is within that margin. Signs are counted likewise. A percentage is null where the mean size is within the margin. Agreement between methods doesn't show that they're right.", "quantities": [{"quantity": "the reaction's energy, in eV", "methods_and_checks": ["Plane-wave PAW DFT. rev-vdW-DF2 made the structures and vibrations, from starts that learned potentials proposed, and r²SCAN+rVV10, optB88-vdW and RPBE are single points on those structures. optB88-vdW is close kin to rev-vdW-DF2, so their agreement shows little, and RPBE has no dispersion, so it binds large fragments too weakly. A star marks what is adsorbed. Each fragment is alone in its cell on a clean face, where a film that grows is crowded and rough. Energies are electronic, with no zero-point energy unless they say so. Against 9 binding energies of H, O and small molecules on Ru, Rh and Ir, derived from measurements, the mean absolute error was 0.33 eV (29% of the mean size) in rev-vdW-DF2, 0.49 (43%) in r²SCAN+rVV10, 0.33 (29%) in optB88-vdW and 0.29 (25%) in RPBE. In rev-vdW-DF2, all of them were too strong. RPBE's error is mostly that of NH₃ and two alkanes, which it binds too weakly or not at all. In rev-vdW-DF2, 7 differences between them of over 0.2 eV (0.61 on average) were 25% off, and 100% had the right sign. So rev-vdW-DF2 missed our pass mark (0.2 eV and 25%, with differences under 50% off and 85% right in sign). Trends between faces are barely tested. No measured case had a halogen, a precursor or a large ligand, or was on Mo or a compound. In all 26 whole reactions that were checked against tabulated enthalpies (of metal halides, carbonyls and RuO₄), all four methods put the way from the gaseous precursor to the film too far uphill, by a mean 1.6 to 1.9 eV a molecule (47% to 57% of the mean size). Their spread doesn't show this error, and how it's shared among the steps is unknown."], "members": [{"member": "NiAl(100)", "rev-vdW-DF2": 0.33, "r²SCAN+rVV10": 0.51, "optB88-vdW": 0.3, "RPBE": 0.32}, {"member": "NiAl(110)", "rev-vdW-DF2": 0.52, "r²SCAN+rVV10": 0.63, "optB88-vdW": 0.56, "RPBE": 0.77}, {"member": "NiSi(111)", "rev-vdW-DF2": 0.4, "r²SCAN+rVV10": 0.45, "optB88-vdW": 0.44, "RPBE": 0.69}, {"member": "Ni₂Al₃(10-11)", "rev-vdW-DF2": 0.0, "r²SCAN+rVV10": 0.12, "optB88-vdW": 0.0, "RPBE": 0.09}], "agreement": {"margin": 0.05, "all methods but RPBE": {"on_each_member's_sign": {"agree": 3, "disagree": 0, "too_close_to_tell": 1}, "on_each_pair's_order": {"agree": 5, "disagree": 1}}, "all methods": {"on_each_member's_sign": {"agree": 3, "disagree": 0, "too_close_to_tell": 1}, "on_each_pair's_order": {"agree": 5, "disagree": 1}}, "r²SCAN+rVV10 against rev-vdW-DF2": {"on_each_member's_sign": {"agree": 3, "disagree": 0, "too_close_to_tell": 1}, "on_each_pair's_order": {"agree": 5, "disagree": 1}, "mean_difference": 0.115, "mean_absolute_difference_as_percent_of_the_mean_size": 36.8, "mean_absolute_difference_in_changes_between_members_as_percent_of_their_mean_size": 24.5}, "optB88-vdW against rev-vdW-DF2": {"on_each_member's_sign": {"agree": 3, "disagree": 0, "too_close_to_tell": 1}, "on_each_pair's_order": {"agree": 6, "disagree": 0}, "mean_difference": 0.0125, "mean_absolute_difference_as_percent_of_the_mean_size": 8.8, "mean_absolute_difference_in_changes_between_members_as_percent_of_their_mean_size": 15.3}, "RPBE against rev-vdW-DF2": {"on_each_member's_sign": {"agree": 3, "disagree": 0, "too_close_to_tell": 1}, "on_each_pair's_order": {"agree": 6, "disagree": 0}, "mean_difference": 0.155, "mean_absolute_difference_as_percent_of_the_mean_size": 51.2, "mean_absolute_difference_in_changes_between_members_as_percent_of_their_mean_size": 65.0}}}, {"quantity": "the barrier, as the rise from the reactants to the highest of them, the top and the products, in eV", "methods_and_checks": ["Plane-wave PAW DFT. rev-vdW-DF2 made the structures and vibrations, from starts that learned potentials proposed, and r²SCAN+rVV10, optB88-vdW and RPBE are single points on those structures. optB88-vdW is close kin to rev-vdW-DF2, so their agreement shows little, and RPBE has no dispersion, so it binds large fragments too weakly. A star marks what is adsorbed. Each fragment is alone in its cell on a clean face, where a film that grows is crowded and rough. Energies are electronic, with no zero-point energy unless they say so. Against 15 barriers of small molecules on Ru, Rh, Ir and NiAl, derived from measurements (three are those of functionals that match molecular beams, one of them RPBE), the mean absolute error was 0.41 eV (46% of the mean size) in rev-vdW-DF2, 0.50 (55%) in r²SCAN+rVV10, 0.35 (39%) in optB88-vdW and 0.16 (18%) in RPBE. On average rev-vdW-DF2 put the 7 from the gas 0.56 eV (77%) too low, the 5 splittings on the surface 0.29 eV (31%) too low and the 3 recombinations 0.28 eV (22%) too high. In rev-vdW-DF2, 29 differences between them of over 0.2 eV (0.87 on average) were 58% off, and 86% had the right sign. So rev-vdW-DF2 missed our pass mark (0.2 eV and 25%, with differences under 50% off and 85% right in sign). RPBE met it. Trends between faces are barely tested. No measured case had a halogen, a precursor or a large ligand, or was on Mo or a silicide. In all 26 whole reactions that were checked against tabulated enthalpies (of metal halides, carbonyls and RuO₄), all four methods put the way from the gaseous precursor to the film too far uphill, by a mean 1.6 to 1.9 eV a molecule (47% to 57% of the mean size). Their spread doesn't show this error, and how it's shared among the steps is unknown."], "members": [{"member": "NiAl(100)", "note": "On the lowest proposed path DFT found no saddle, and its start relaxed straight to the products. ", "r²SCAN+rVV10": 0.87, "optB88-vdW": 0.68, "RPBE": 0.65}, {"member": "NiAl(110)", "note": "On a rigid slab the saddle has no imaginary mode, so its lowest one is left out of the rates.", "rev-vdW-DF2": 0.85, "r²SCAN+rVV10": 0.94, "optB88-vdW": 0.89, "RPBE": 1.12}, {"member": "NiSi(111)", "note": "The top moves an atom of the slab by 1.03 Å, so it doesn't simply lie on the face as that was cut. The minimum just after the top lies 0.26 eV below the products apart, so the way back from there is that much higher.", "rev-vdW-DF2": 0.84, "r²SCAN+rVV10": 0.85, "optB88-vdW": 0.83, "RPBE": 0.96}, {"member": "Ni₂Al₃(10-11)", "note": "The top moves an atom of the slab by 1.05 Å, so it doesn't simply lie on the face as that was cut. The minimum just after the top lies 0.42 eV below the products apart, so the way back from there is that much higher.", "rev-vdW-DF2": 1.09, "r²SCAN+rVV10": 1.2, "optB88-vdW": 1.13, "RPBE": 1.2}]}]}